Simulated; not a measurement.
{"series": "Responses to fields and strains: ZrO2 with n Mg on cation sites and n anion vacancies, in a cell of 32 formula units, as a (111) film at -2% strain", "what_changes": "the number n", "about": "These values are gathered from the members' own records, and the series may have further members that aren't given here. A pair of members is compared in the methods that have both. The methods disagree on it if two put it in opposite orders, each by more than any stated margin, and it's otherwise too close to tell if one is within that margin. Signs are counted likewise. A percentage is null where the mean size is within the margin. Agreement between methods doesn't show that they're right.", "quantities": [{"quantity": "the polar phase's static permittivity normal to the film", "methods_and_checks": ["DFT, for one domain at 0 K, from structures that the learned potential PET-MAD proposed. Each functional has its own relaxations. Against measurements, the static permittivity of stress-free cells in r²SCAN+rVV10 had errors of −31 to +145% (8 values) in HfO2 and its alloys and −11 to +27% (6 values) in ZrO2 and its alloys."], "members": [{"member": "n = 0 (Zr32O64)", "r²SCAN+rVV10": 25.0, "r²SCAN": 25.9, "PBEsol": 26.3, "LDA": 24.5}, {"member": "n = 1 (Zr31MgO63)", "r²SCAN+rVV10": 25.5, "r²SCAN": 26.4, "PBEsol": 26.9, "LDA": 25.1}, {"member": "n = 2 (Zr30Mg2O62)", "note": "No value in r²SCAN+rVV10. It relaxed to a structure nearer to the tetragonal phase."}], "agreement": {"margin": 0.3, "all methods": {"on_each_member's_sign": {"agree": 2, "disagree": 0}, "on_each_pair's_order": {"agree": 1, "disagree": 0}}, "r²SCAN against r²SCAN+rVV10": {"on_each_member's_sign": {"agree": 2, "disagree": 0}, "on_each_pair's_order": {"agree": 1, "disagree": 0}, "mean_difference": 0.9, "mean_absolute_difference_as_percent_of_the_mean_size": 3.6, "mean_absolute_difference_in_changes_between_members_as_percent_of_their_mean_size": 0.0}, "PBEsol against r²SCAN+rVV10": {"on_each_member's_sign": {"agree": 2, "disagree": 0}, "on_each_pair's_order": {"agree": 1, "disagree": 0}, "mean_difference": 1.35, "mean_absolute_difference_as_percent_of_the_mean_size": 5.3, "mean_absolute_difference_in_changes_between_members_as_percent_of_their_mean_size": 20.0}, "LDA against r²SCAN+rVV10": {"on_each_member's_sign": {"agree": 2, "disagree": 0}, "on_each_pair's_order": {"agree": 1, "disagree": 0}, "mean_difference": -0.45, "mean_absolute_difference_as_percent_of_the_mean_size": 1.8, "mean_absolute_difference_in_changes_between_members_as_percent_of_their_mean_size": 20.0}}}, {"quantity": "the polar phase's e33, in C/m²", "methods_and_checks": ["DFT, for one domain at 0 K, from structures that the learned potential PET-MAD proposed. Each functional has its own relaxations. Signs are for an axis along the polarisation, as counted from the fluorite structure. This quantity wasn't checked against measurements in HfO2 or ZrO2."], "members": [{"member": "n = 0 (Zr32O64)", "r²SCAN+rVV10": -2.21, "r²SCAN": -1.94, "PBEsol": -2.08, "LDA": -2.4}, {"member": "n = 1 (Zr31MgO63)", "r²SCAN+rVV10": -2.06, "r²SCAN": -1.8, "PBEsol": -1.94, "LDA": -2.32}, {"member": "n = 2 (Zr30Mg2O62)", "note": "No value in r²SCAN+rVV10. It relaxed to a structure nearer to the tetragonal phase."}], "agreement": {"margin": 0.015, "all methods": {"on_each_member's_sign": {"agree": 2, "disagree": 0}, "on_each_pair's_order": {"agree": 1, "disagree": 0}}, "r²SCAN against r²SCAN+rVV10": {"on_each_member's_sign": {"agree": 2, "disagree": 0}, "on_each_pair's_order": {"agree": 1, "disagree": 0}, "mean_difference": 0.265, "mean_absolute_difference_as_percent_of_the_mean_size": 12.4, "mean_absolute_difference_in_changes_between_members_as_percent_of_their_mean_size": 6.7}, "PBEsol against r²SCAN+rVV10": {"on_each_member's_sign": {"agree": 2, "disagree": 0}, "on_each_pair's_order": {"agree": 1, "disagree": 0}, "mean_difference": 0.125, "mean_absolute_difference_as_percent_of_the_mean_size": 5.9, "mean_absolute_difference_in_changes_between_members_as_percent_of_their_mean_size": 6.7}, "LDA against r²SCAN+rVV10": {"on_each_member's_sign": {"agree": 2, "disagree": 0}, "on_each_pair's_order": {"agree": 1, "disagree": 0}, "mean_difference": -0.225, "mean_absolute_difference_as_percent_of_the_mean_size": 10.5, "mean_absolute_difference_in_changes_between_members_as_percent_of_their_mean_size": 46.7}}}, {"quantity": "the polar phase's d33 with its plane clamped, in pm/V", "methods_and_checks": ["DFT, for one domain at 0 K, from structures that the learned potential PET-MAD proposed. Each functional has its own relaxations. Signs are for an axis along the polarisation, as counted from the fluorite structure. This quantity wasn't checked against measurements in HfO2 or ZrO2."], "members": [{"member": "n = 0 (Zr32O64)", "r²SCAN+rVV10": -3.53, "r²SCAN": -3.79, "PBEsol": -3.43, "LDA": -3.14}, {"member": "n = 1 (Zr31MgO63)", "r²SCAN+rVV10": -3.71, "r²SCAN": -4.09, "PBEsol": -3.66, "LDA": -3.3}, {"member": "n = 2 (Zr30Mg2O62)", "note": "No value in r²SCAN+rVV10. It relaxed to a structure nearer to the tetragonal phase."}], "agreement": {"margin": 0.05, "all methods": {"on_each_member's_sign": {"agree": 2, "disagree": 0}, "on_each_pair's_order": {"agree": 1, "disagree": 0}}, "r²SCAN against r²SCAN+rVV10": {"on_each_member's_sign": {"agree": 2, "disagree": 0}, "on_each_pair's_order": {"agree": 1, "disagree": 0}, "mean_difference": -0.32, "mean_absolute_difference_as_percent_of_the_mean_size": 8.8, "mean_absolute_difference_in_changes_between_members_as_percent_of_their_mean_size": 66.7}, "PBEsol against r²SCAN+rVV10": {"on_each_member's_sign": {"agree": 2, "disagree": 0}, "on_each_pair's_order": {"agree": 1, "disagree": 0}, "mean_difference": 0.075, "mean_absolute_difference_as_percent_of_the_mean_size": 2.1, "mean_absolute_difference_in_changes_between_members_as_percent_of_their_mean_size": 27.8}, "LDA against r²SCAN+rVV10": {"on_each_member's_sign": {"agree": 2, "disagree": 0}, "on_each_pair's_order": {"agree": 1, "disagree": 0}, "mean_difference": 0.4, "mean_absolute_difference_as_percent_of_the_mean_size": 11.0, "mean_absolute_difference_in_changes_between_members_as_percent_of_their_mean_size": 11.1}}}, {"quantity": "the tetragonal phase's static permittivity normal to the film, with its fourfold axis at about 55° to the film's normal", "methods_and_checks": ["DFT, for one domain at 0 K, from structures that the learned potential PET-MAD proposed. Each functional has its own relaxations. Against measurements, the static permittivity of stress-free cells in r²SCAN+rVV10 had errors of −31 to +145% (8 values) in HfO2 and its alloys and −11 to +27% (6 values) in ZrO2 and its alloys."], "members": [{"member": "n = 0 (Zr32O64)", "r²SCAN+rVV10": 66.5, "r²SCAN": 67.0, "PBEsol": 71.1, "LDA": 49.6}, {"member": "n = 1 (Zr31MgO63)", "r²SCAN+rVV10": 66.4, "r²SCAN": 73.8, "PBEsol": 72.0, "LDA": 48.6}, {"member": "n = 2 (Zr30Mg2O62)", "r²SCAN+rVV10": 37.5, "r²SCAN": 42.3, "PBEsol": 39.8}], "agreement": {"margin": 0.5, "all methods": {"on_each_member's_sign": {"agree": 3, "disagree": 0}, "on_each_pair's_order": {"agree": 2, "disagree": 1}}, "r²SCAN against r²SCAN+rVV10": {"on_each_member's_sign": {"agree": 3, "disagree": 0}, "on_each_pair's_order": {"agree": 2, "disagree": 0, "too_close_to_tell": 1}, "mean_difference": 4.23, "mean_absolute_difference_as_percent_of_the_mean_size": 7.5, "mean_absolute_difference_in_changes_between_members_as_percent_of_their_mean_size": 23.8}, "PBEsol against r²SCAN+rVV10": {"on_each_member's_sign": {"agree": 3, "disagree": 0}, "on_each_pair's_order": {"agree": 2, "disagree": 0, "too_close_to_tell": 1}, "mean_difference": 4.17, "mean_absolute_difference_as_percent_of_the_mean_size": 7.3, "mean_absolute_difference_in_changes_between_members_as_percent_of_their_mean_size": 11.4}, "LDA against r²SCAN+rVV10": {"on_each_member's_sign": {"agree": 2, "disagree": 0}, "on_each_pair's_order": {"agree": 0, "disagree": 0, "too_close_to_tell": 1}, "mean_difference": -17.4, "mean_absolute_difference_as_percent_of_the_mean_size": 26.1, "mean_absolute_difference_in_changes_between_members_as_percent_of_their_mean_size": null}}}]}